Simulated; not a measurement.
{"formula": "Cs2CoPd2Se4", "space_group": "Fmmm", "property": "orbital make-up of the electronic states", "method": {"name": "r²SCAN+rVV10, with Löwdin's projections of the states", "program": "our DFT code", "known_error": "In our tests on 61 crystals, our DFT code and VASP agreed within 0.05 eV on a centre and 1 point on a share nine times in ten, but another choice of orbitals often changes a share by 10 to 60% of itself, and typically moves a centre by 0.1 eV, or by 0.3 for an early metal's d and 0.7 for a metal's p."}, "notes": ["Our DFT code projects the states on free atoms' orbitals, made orthogonal by Löwdin's method, and our own script averages over energy, so counts and shares are approximate.", "A shell's centre is the mean energy of the middle 80% of its filled states, over all its element's atoms, and its marks are the means around their 10% and 90% points. Its count includes its share of the bonds, so a formally empty shell has one too.", "Energies are from the valence-band top, and states are counted down to −12 eV, or −17 for Cs 5p and Se 4p. A shell may have gaps between its marks, so its centre is a mean and needn't be a level. Weight in a distant band can pull a mark far out, and the centre too.", "The shares of the highest filled and the lowest empty state are means over any states that are degenerate with them. Those within 0.3 eV can differ, since a flatter band nearby can outweigh that state.", "The rest of the states lies in shells that aren't named, such as most elements' outer s, or in no orbital, as between the atoms. Most metals' empty p shells aren't projected on, so their neighbours' counts and shares take in part of that weight.", "The empty d shell of Cs isn't projected on, so the other atoms' shares take in part of that weight.", "These states are calculated without spin–orbit coupling, which would split Cs 5p and Se 4p.", "The remaining notes are on the crystal's structure and ground state.", "r²SCAN's large moments can open a gap in a chalcogenide or pnictide of Fe, Co or Ni that is really a metal, as FeSe is, though a real gap may also be over twice as wide.", "r²SCAN+rVV10 can choose the wrong magnetic order, or give one to a crystal that really has none."], "caution": "The crystal's structure or ground state is in some doubt; see the notes after the results.", "structure": {"cell": {"a": 6.517, "b": 10.671, "c": 14.445}, "sites": [["Cs", "8i", 0, 0, 0.3435], ["Co", "4a", 0, 0, 0], ["Pd", "8e", 0.25, 0.25, 0], ["Se", "16m", 0, 0.1614, 0.1106]], "relaxed_in": "r²SCAN+rVV10", "starting_structure": "a calculated one, made by putting other elements into a structure from the Materials Project or the Crystallography Open Database and relaxing it with the learned potential PET-OMat"}, "values": {"filled_shells": {"Cs 5p": {"electrons_per_atom": 6.0, "centre_eV": -9.03, "lower_mark_eV": -9.3, "upper_mark_eV": -8.7}, "Co 3d": {"electrons_per_atom": 7.7, "centre_eV": -1.65, "lower_mark_eV": -3.8, "upper_mark_eV": -0.2}, "Pd 4d": {"electrons_per_atom": 9.0, "centre_eV": -2.89, "lower_mark_eV": -4.9, "upper_mark_eV": -1.3}, "Se 4p": {"electrons_per_atom": 4.6, "centre_eV": -3.25, "lower_mark_eV": -5.3, "upper_mark_eV": -1.0}}, "shares_within_0.3_eV_of_the_valence_band_top_percent": {"Co 3d": 70, "Se 4p": 16, "Pd 4d": 9, "the rest": 5}, "shares_within_0.3_eV_of_the_conduction_band_bottom_percent": {"Se 4p": 49, "Pd 4d": 25, "Co 3d": 11, "the rest": 14}, "shares_of_the_highest_filled_state_percent": {"Co 3d": 68, "Se 4p": 16, "Pd 4d": 10, "the rest": 6}, "shares_of_the_lowest_empty_state_percent": {"Se 4p": 44, "Pd 4d": 26, "Co 3d": 13, "the rest": 17}}, "ground_state": {"method": "r²SCAN+rVV10", "program": "our DFT code", "energy_above_hull_meV_per_atom": 30, "magnetic_order": "antiferromagnetic"}, "notes_on_the_results": {"notes": ["The highest energy at which Cs 5p holds most of the states is −8.74 eV, and the next band begins 2.70 eV above that.", "The remaining notes are on the crystal's structure and ground state.", "In its magnetic order, a distortion strains the crystal by up to 1.1% and shifts atoms by up to 0.02 Å, which is averaged out in the structure that is given."]}, "run_times": {"this_property": ["Our DFT code, r²SCAN+rVV10 single point with density of states, with its SCF unconverged (36 atoms, 36 k-points, 240-point k-mesh for the density of states, spin-polarised): 17 min on 16 vCPUs (Intel Xeon).", "Our DFT code, r²SCAN+rVV10 single point with density of states (36 atoms, 36 k-points, 240-point k-mesh for the density of states, spin-polarised): 22 min on 32 vCPUs (Intel Xeon).", "Together these used 16 vCPU-hours."]}}